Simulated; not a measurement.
{"formula": "ZnGeN2", "space_group": "Pna2_1", "property": "point defect", "of": {"defect": "Ge on Zn's site"}, "method": {"name": "DD-RSH-CAM supercell at one k-point, with the atoms held where r²SCAN left them after a search in PBEsol, and corrected for its size", "program": "VASP 6.6.1, with our DFT code for the band gap and the permittivities, and pydefect 0.10.1 for the correction", "known_error": "This sort of defect wasn't checked systematically, but donors' levels deeper than 0.1 eV were 0.4 eV from measured ones on average, and anion vacancies' 0.2 eV."}, "notes": ["Charges from +2 to 0 were calculated, in a supercell of 64 atoms whose images lie 9.9 Å apart. There, at one k-point, VASP relaxed eight defect structures with PBEsol, and then, with r²SCAN, the best at each charge that the defect held. A relaxation stops, often at its first step in the second functional, once it is predicted to gain under 4 meV more in the first or 8 meV in the second, and that gain is counted. One that runs out of steps may have up to 50 meV left. The size correction (after Kumagai and Oba) uses a static permittivity of 9.6 to 10.5 by axis.", "VASP then ran DD-RSH-CAM on four of the defect's structures and on the perfect cell, with the atoms held. Those are the states that were stable in r²SCAN or might become so, and the hybrid hasn't tested any other charge. The valence-band top is the perfect cell's highest level, moved by r²SCAN's step from its k-point to the true top, and the gap of 3.8 eV is DD-RSH-CAM's by our DFT code. DD-RSH-CAM's share of exact exchange falls from 100% at short range to 18% at long range, which is the inverse of the crystal's electronic permittivity, and is half way between at 0.3 Å.", "Only the nearest neighbours are listed, so longer bonds may be left out.", "The remaining notes are on the crystal's structure and ground state.", "The gap in r²SCAN is typically 20 to 30% too narrow, by our tests."], "caution": "Some of these results are doubtful; see the notes after them.", "structure": {"cell": {"a": 5.447, "b": 6.425, "c": 5.187}, "sites": [["Zn", "4a", 0.0837, 0.1245, 0], ["Ge", "4a", 0.0766, 0.6254, 0.0009], ["N", "4a", 0.0661, 0.61, 0.3596], ["N", "4a", 0.0979, 0.1403, 0.393]], "relaxed_in": "r²SCAN", "starting_structure": "a measured one from the Crystallography Open Database"}, "values": {"host_band_gap_eV": 3.76, "stable_charges": null, "transition_levels": [{"charges": "+2/0", "above_valence_band_eV": null, "below_conduction_band_eV": null}]}, "ground_state": {"method": "r²SCAN", "program": "our DFT code", "energy_above_hull_meV_per_atom": 0, "magnetic_order": "none"}, "notes_on_the_results": {"notes": ["As the Fermi level rises through the gap, the defect's charge seems to go from +2 to 0. (+2/0) isn't settled: at a charge of +1, the study in r²SCAN traps its electron, and the hybrid binds it less than that study does, and by under 0.6 eV if at all, on a structure from that study. Whatever that state's energy, the charges +2 and 0 cross 3.61 eV above the valence-band top and 0.15 eV below the conduction-band bottom. The charge of 0 may not be stable at all, since the state at a charge of +1 may lie lower. No negative state was found to be stable in the gap.", "Counting from the valence-band top, the study from r²SCAN's energies, in HSE06's gap of 3.3 eV, has (+2/+1) at 2.91 eV; (+1/0) unsettled at 3.21 eV. That puts (+2/+1) 0.35 eV below HSE06's conduction-band bottom. Not all of that study's levels are settled.", "At a charge of +2, it has 4 N at 1.91 Å, where Zn had 4 N at 2.04 Å. At a charge of 0, it has 4 N at 2.14 to 2.27 Å, where Zn had 4 N at 2.04 Å.", "The study in r²SCAN traps an electron 0.35 eV from the conduction-band bottom, at a charge of +1. Methods can differ by half an eV or more on such a carrier, even on one structure.", "No run was made at a negative charge, since the search stops where PBEsol shows no level of the defect's own for more electrons, so such a state isn't ruled out.", "These further numbers aren't settled. A state at a charge of +1 isn't counted, since a carrier is bound less than in the study in r²SCAN. If it is counted, then by DD-RSH-CAM's own states, at +2, +1 and 0, the metastable (+2/+1) lies 0.05 eV below the conduction-band bottom."]}, "run_times": {"this_property": ["Our DFT code, r²SCAN DFPT permittivity and Born charges with their ground state (16 atoms, 96 k-points, 800-point k-mesh for the field's response in a reduced basis): 3.5 min on 16 vCPUs (Intel Xeon).", "Our DFT code, RPA@r²SCAN dielectric matrix at one q-point with its ground state (16 atoms, 2 k-points, 757 empty bands, 150 eV screening cutoff): 14 s on 16 vCPUs (AMD EPYC).", "Our DFT code, DD-RSH-CAM single point (16 atoms, 54 k-points): 27 s on 16 vCPUs (AMD EPYC).", "Our DFT code, r²SCAN single point (16 atoms, 54 k-points): 8 s on 4 vCPUs (AMD EPYC).", "Our DFT code, HSE06 single point (16 atoms, 54 k-points): 57 s on 16 vCPUs (Intel Xeon).", "Our DFT code, r²SCAN single point with band energies (16 atoms, 108 k-points, bands at 4 k-points): 30 s on 4 vCPUs (Intel Xeon).", "Our DFT code, r²SCAN DFPT Γ-point phonons, permittivity and Born charges with their ground state (16 atoms, 96 k-points, 800-point k-mesh for the field's response in a reduced basis): 14 min on 16 vCPUs (AMD EPYC).", "pydefect, finite-size charge corrections, 15 runs: 2 to 3 s each on 4 vCPUs (AMD EPYC), summing to 36 s.", "Its runs, timed or not, include those on the perfect crystal, and the semilocal search for the defect's structures."]}}